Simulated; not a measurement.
{"formula": "Sc4Sb3", "space_group": "C2/m", "property": "magnetic ordering temperature, exchange couplings and magnons", "method": {"name": "r²SCAN linear response, with a classical Monte Carlo", "program": "The DFT code and UppASD 6.0.2"}, "notes": ["The spins are turned slightly, with all the electrons free to relax, and the energy is mapped on E = −Σ J e·e over pairs of unit vectors, so a positive J favours parallel spins.", "The Curie–Weiss temperature is much rougher than an ordering temperature, and can have the wrong sign where couplings compete.", "A coupling's neighbours are the number of such pairs that an atom of its first site has, on average.", "An element's sites are numbered as they come in the structure.", "The values leave out spin–orbit coupling."], "caution": "The crystal's structure or ground state is in some doubt; see the notes after the results.", "structure": {"cell": {"a": 15.733, "b": 4.146, "c": 10.959, "beta": 101.72}, "sites": [["Sc", "2a", 0, 0, 0], ["Sc", "2c", 0, 0, 0.5], ["Sc", "4i", 0.2221, 0, 0.1574], ["Sc", "4i", 0.3451, 0, 0.5507], ["Sc", "4i", 0.4362, 0, 0.2741], ["Sb", "4i", 0.0687, 0, 0.2725], ["Sb", "4i", 0.1845, 0, 0.6539], ["Sb", "4i", 0.365, 0, 0.0141]], "relaxed_in": "r²SCAN", "starting_structure": "a calculated one from the Open Quantum Materials Database"}, "values": {"curie_temperature_K": 123, "mean_field_temperature_K": 233, "curie_weiss_temperature_K": 177, "model_keeps_the_order": true, "magnon_bandwidth_meV": 286, "spin_wave_stiffness_meV_Å2": 330, "exchange_stiffness_pJ_per_m": 1.1, "mean_spins_with_what_they_induce_μB": {"Sc2": 1.45, "Sc4": 0.76}, "chief_couplings": [{"pair": "Sc2–Sc4", "distance_Å": 3.33, "neighbours": 4, "J_meV": 14.9}, {"pair": "Sc2–Sc4", "distance_Å": 5.34, "neighbours": 2, "J_meV": 8.3}, {"pair": "Sc2–Sc4", "distance_Å": 6.76, "neighbours": 4, "J_meV": -3.1}, {"pair": "Sc4–Sc4", "distance_Å": 3.63, "neighbours": 2, "J_meV": 16.6}, {"pair": "Sc4–Sc4", "distance_Å": 4.15, "neighbours": 2, "J_meV": -3.7}, {"pair": "Sc2–Sc2", "distance_Å": 4.15, "neighbours": 2, "J_meV": -14.1}, {"pair": "Sc2–Sc2", "distance_Å": 8.29, "neighbours": 2, "J_meV": 2.8}, {"pair": "Sc2–Sc2", "distance_Å": 12.3, "neighbours": 4, "J_meV": 0.6}]}, "ground_state": {"method": "r²SCAN", "program": "dft", "energy_above_hull_meV_per_atom": 11, "magnetic_order": "ferromagnetic", "kind_of_order_is_decided_in_this_method": false}, "notes_on_the_results": {"notes": ["In this calculation it is a metal. The moments on Sc1 (0.14 μB), Sc3 (0.24 μB) and Sc5 (0.32 μB) count as induced, and not as spins. Induced moments are by Hirshfeld's partitioning.", "All of one atom's couplings add up to: Sc2 +52.0, Sc4 +64.0 meV. The model fades them out between 12 and 24 Å, and each sum is of the faded ones, though the chief couplings are given whole.", "In the model this order is stable against every small turn, so no spiral, canting or other order lies lower.", "Pairs with the small moments of Sc4 carry 88% of the couplings. Such moments change their size as they turn, which the model leaves out, so the temperatures are rough. Couplings that oppose this order cancel 34% of those that favour it. The Monte Carlo's figure is sensitive to errors in that share.", "The magnons are from linear spin-wave theory without anisotropy. Their stiffness is the geometric mean of three principal values that run from 200 to 770 meV Å². The higher magnons would be broadened by the electrons' spin flips.", "The response is on a k-mesh of 288 points, with a smearing of 0.1 eV.", "A metal's distant couplings converge slowly. In our test on 142 metals of up to 16 atoms, by the force theorem, a k-mesh 1.5 times as fine, with the couplings faded out by 36 Å, changed the mean-field temperature by a median 1%. It changed those stiffnesses and magnon speeds that we would give as values by a median 3%, and one in ten by over 14%, and it reversed the order's stability against small turns in 9 of the metals.", "The remaining notes are on the crystal's structure and ground state.", "The magnetic order is undecided, since the lowest states are too close to rank with confidence. DFT often gives a metal weak moments that the real one lacks, so this one's may not be real."]}, "run_times": {"this_property": ["r²SCAN single point (14 atoms, 60 k-points, spin-polarised, light settings): 20 s on 16 vCPUs (Intel Xeon).", "r²SCAN single point with exchange couplings (14 atoms, 288 k-points, spin-polarised): 13 min on 16 vCPUs (Intel Xeon).", "UppASD, classical Heisenberg Monte Carlo temperature scan with the model's ground state and spin waves (3 spins and 752 couplings per cell, supercells of some thousands of spins): 4.7 min on 2 vCPUs (AMD EPYC).", "Together these used 3.7 vCPU-hours."]}}